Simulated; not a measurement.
{"formula": "MnFe2", "space_group": "Cmcm", "property": "optical response and colour of a metal", "method": {"name": "r²SCAN", "program": "dft", "known_error": "In our tests on 21 metals, its reflectance near 633 nm missed the measured one by 4 percentage points in the median, but by 19 to 28 in copper, TiN and AuAl₂, and in an earlier test by 38 in VN."}, "notes": ["The spectrum is that of independent particles, without local fields or spin–orbit coupling. The free electrons' damping isn't calculated, but taken as 0.1 eV. The transitions between bands are smeared by 0.1 eV, and their lifetimes, which would smooth peaks and dips, are left out.", "A reflectance is a flat surface's at normal incidence, and the colour is that of its mirror reflection in daylight. They and ε are means over polarisations. The film is free-standing and has that mean ε, and the sunlight is AM1.5G. The sphere is far smaller than the wavelength, and a value for a range is a mean over photon energy.", "These are the figures of the magnetic order that is given, and can change much with that order. The plasma energy and colour can be far off if the moments are false.", "The lowest plasmon is taken as the first energy at which ε₁ rises through zero with an ε₂ under 2, or under 5 if that zero is sharp. The strongest peak of energy loss can lie far higher. Over 8 eV ε₁ often grazes zero, so the plasmon can be many eV wide, and another zero could have counted. Its energy hasn't been tested against measurement.", "The remaining notes are on the crystal's structure and ground state.", "r²SCAN puts the magnetic metals Cr, Fe and Co too low in energy beside many of their compounds, so one that has been made can seem unstable, most of all where that element is among its competing phases.", "r²SCAN can give a metal moments that are too large, or that the real one lacks, and can choose the wrong order.", "r²SCAN's large moments on Mn made several metals' volumes over 5% too large in our tests."], "caution": "The crystal's structure or ground state is in some doubt; see the notes after the results.", "values": {"unscreened_plasma_energy_of_free_electrons_eV": 5.96, "least_unscreened_plasma_energy_over_polarisations_eV": 5.58, "polarisation_of_plasmon_and_onset": "none, as they are those of the mean ε", "lowest_plasmon_eV": 15.11, "interband_onset_eV": null, "reflectance_percent": {"450 nm": 53, "550 nm": 53, "633 nm": 54, "650 nm": 54}, "permittivity_at_633_nm": {"ε1": -1.3, "ε2": 18}, "interband_ε2": {"0.5 eV": 39, "0.75 eV": 22, "1 eV": 15, "1.25 eV": 17, "1.5 eV": 17, "2 eV": 17, "3 eV": 12, "5 eV": 6.9}, "plasmonic_quality_−ε1/ε2_at_633_nm": 0.07, "colour_CIELAB": {"L*": 78, "a*": 0, "b*": 1, "C*": 1}, "sunlight_absorbed_by_an_opaque_piece_percent": 39, "daylight_through_a_10_nm_film_percent": 26, "width_of_hyperbolic_range_eV": 0.0, "absorption_of_a_small_sphere_in_water_um2_per_um3": {"400 to 700 nm": 17, "700 to 1350 nm": 6.9}, "mean_interband_ε2_from_800_to_2500_nm": 20}, "structure": {"cell": {"a": 2.521, "b": 14.398, "c": 4.323}, "sites": [["Mn", "4c", 0, 0.1174, 0.25], ["Fe", "4c", 0, 0.4533, 0.25], ["Fe", "4c", 0, 0.7871, 0.25]], "relaxed_in": "r²SCAN", "starting_structure": "a calculated one from the Alexandria database"}, "ground_state": {"method": "r²SCAN", "program": "dft", "energy_above_hull_meV_per_atom": 161, "magnetic_order": "ferromagnetic", "kind_of_order_is_decided_in_this_method": false}, "notes_on_the_results": {"notes": ["The free electrons' plasma energy is 5.96 eV (6.2 along a, 5.6 along b and 6.1 along c). The mean ε₁ first rises through zero at 6.92 eV, but with an ε₂ of 2.7 that is too damped to count as a plasmon. With such a loss a zero counts only if its width is under a fifth of its energy, and this one's width is 1.89 eV. The lowest zero that is sharp, or has little loss, is the plasmon at 15.11 eV.", "Up to 8 eV, the mean ε₂ of the transitions between bands has a local peak of 4.9 at 7.7 eV. It is already over 1 at 0.3 eV, the lowest energy that is looked at, so no onset is given. A clear window, in which it stays under 1 just above the plasmon, is looked for only where the plasmon lies under 5 eV.", "At 633 nm, by axis, ε is 2.2 + 18i along a, −4.4 + 18i along b and −1.7 + 18i along c. Depending on the polarisation, it reflects 50% along a, 57% along b and 53% along c, a contrast of 7 points.", "The absorption of a small sphere of it in water has no strong, clear peak between 0.5 and 5 eV, but rises to 77 μm² per μm³ by 5 eV. The sphere's plasmon needs ε₁ near −3.5 and a small ε₂.", "From 1.60 eV to 2.64 eV, ε₁ is negative for one polarisation and positive for another, and that is the widest of several such stretches. But to count as hyperbolic it has to be larger in size than ε₂ in both, and no such range is 0.05 eV wide. Within that stretch it comes nearest at 1.92 eV, where ε is 2.2 + 18i along a, −4.3 + 19i along b and −1.9 + 18i along c.", "The remaining notes are on the crystal's structure and ground state.", "The magnetic order is undecided, since the lowest states are too close to rank with confidence."]}, "run_times": {"this_property": ["r²SCAN single point with independent-particle optics (6 atoms, 1,120 k-points, 56 empty bands, spin-polarised): 58 min on 4 vCPUs (AMD EPYC)."]}}